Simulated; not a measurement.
{"material": "amorphous Si₅₀Ge₃₃Mg₁₇ oxide", "family": "silicate glasses and oxynitrides", "design": {"base": "Si", "second": "Mg", "second_percent": 17, "third": "Ge", "third_percent": 33, "fourth": null, "fourth_percent": 0, "nitrogen": 0}, "nominal_atomic_percent": {"Ge": 11.66, "Mg": 6.01, "O": 64.66, "Si": 17.67}, "method": "One cell of this glass, which learned potentials quenched from the melt and DFT then relaxed. One cell's values scatter about the glass's. Springs kept the hot anions from pairing. So fast a quench leaves more disorder than a real glass has, and the composition may really crystallise or unmix. VASP then calculated the cells in r²SCAN+rVV10 at one k-point, without spin. A cell counts as relaxed if no force is over 0.15 eV/Å. A learned potential proposes how the ions follow a strain or a field, and directions in which it slides are pinned. That can leave one cell's modulus a fifth too high. The moduli are Voigt's averages, an upper bound. Neighbours are counted within 1.32 times the cation's usual distance to its three nearest anions, and their means are over the cations. The mean bond length averages each kind of bond's median. The formation energy is from the elements' crystals and molecules, whose runs had their own cutoff and k-meshes, with no correction. The electrons' responses are plain r²SCAN's. The spectrum is of independent electrons on a finer mesh, with the empty bands raised by HSE06's shift. Tauc's line is fitted where α is 30,000 to 200,000 per cm, and no gap is given where it ends well below the cells' lowest transitions. The index is at 633 nm, from ε∞ in a finite field, with that spectrum's dispersion.", "check_against_measurements": {"summary": "Against measurements on dense films and bulk glasses of oxides and oxynitrides, this method's mean error, and its root-mean-square error in a change, were: density 1% low and 5% (45 cases); Young's modulus 18% low and 21% (29 cases); index 1% high and 3% (34 cases); dielectric constant κ 3% low and 37% (76 cases); Tauc gap 13% low and 23% (31 cases, and 1 with no value). Over amorphous materials of all sorts, they were 1% high and 2% for 50 bond lengths, and 1% high and 13% for 53 coordination numbers. No formation energy or thermal conductivity was compared.", "properties": {"density": {"bar": "met", "least_change_taken_as_resolved": "12%"}, "Young's modulus": {"bar": "missed, with an error in a change of 21% (23% among films), against a bar of 11% and 64% for predicting no change", "least_change_taken_as_resolved": "26%"}, "refractive index": {"bar": "missed, with an error in a change of 4.1% among films, against a bar of 3.5% and 19% for predicting no change", "least_change_taken_as_resolved": "7%"}, "dielectric constant κ": {"bar": "missed, with an error in a change of 37% (45% among films), against a bar of 15% and 90% for predicting no change", "least_change_taken_as_resolved": "45%"}, "Tauc gap": {"bar": "missed, with an error in a change of 23%, against a bar of 9% and 39% for predicting no change", "least_change_taken_as_resolved": "26%"}, "mean bond length": {"bar": "missed, with an error in a change of 2.7% among films, against a bar of 2% and 22% for predicting no change", "least_change_taken_as_resolved": "4%"}, "mean coordination number": {"bar": "missed, with an error in a change of 13% (15% among films), against a bar of 10% and 69% for predicting no change", "least_change_taken_as_resolved": "17%"}}}, "atoms_in_the_cell": {"Ge": 12, "Mg": 6, "O": 66, "Si": 18}, "density_g_per_cm3": 2.945, "youngs_modulus_gpa": 67.158, "mean_coordination": 4.222, "mean_bond_length_angstrom": 1.754, "formation_energy_ev_per_atom": -2.488, "static_dielectric_constant": 5.84, "refractive_index": 1.566, "tauc_gap_ev": 5.167, "bulk_modulus_gpa": 45.655, "shear_modulus_gpa": 26.76, "electronic_dielectric_constant": 2.414, "hse06_gap_between_levels_at_gamma_ev": 4.455, "failures": [], "structure_from_the_learned_potential": {"cubic_cell_side_angstrom": 11.368, "positions_angstrom": {"Ge": [[6.824, 1.426, 9.146], [6.828, 6.114, 9.997], [4.064, 6.494, 0.602], [7.482, 4.771, 4.496], [10.041, 1.383, 8.768], [10.536, 0.983, 1.731], [9.31, 5.414, 2.274], [10.722, 7.382, 3.996], [0.638, 8.983, 11.001], [5.506, 2.606, 3.101], [9.18, 8.138, 9.551], [2.195, 5.979, 7.031]], "Mg": [[9.236, 9.072, 1.51], [2.854, 4.677, 9.782], [7.284, 3.507, 0.046], [5.397, 10.794, 1.556], [9.27, 6.011, 6.795], [7.712, 3.818, 7.699]], "O": [[8.853, 1.313, 1.332], [6.288, 1.198, 2.157], [6.724, 1.794, 10.786], [3.715, 11.025, 2.341], [10.187, 6.526, 5.308], [2.387, 4.854, 5.767], [7.46, 4.576, 9.572], [4.86, 6.119, 2.142], [9.652, 11.075, 8.575], [1.609, 3.186, 1.114], [0.117, 3.529, 5.544], [7.501, 10.34, 1.766], [10.727, 9.082, 4.365], [4.614, 1.232, 9.211], [6.122, 2.542, 7.867], [1.167, 10.969, 3.41], [1.318, 5.398, 8.589], [4.495, 10.832, 11.036], [9.074, 4.441, 3.717], [9.689, 4.211, 7.364], [7.559, 5.21, 6.174], [0.958, 7.266, 7.113], [8.035, 5.269, 1.087], [3.649, 6.466, 10.068], [3.659, 3.631, 8.419], [0.456, 8.63, 1.377], [11.025, 2.332, 2.687], [8.149, 0.641, 3.868], [6.978, 11.132, 8.589], [4.116, 8.868, 9.197], [10.499, 0.223, 4.959], [0.844, 7.612, 9.912], [6.235, 3.776, 1.765], [11.023, 1.625, 10.172], [5.899, 6.888, 8.733], [0.576, 0.502, 0.843], [10.805, 4.744, 1.587], [2.582, 8.848, 3.175], [2.364, 2.272, 4.923], [2.43, 6.914, 1.191], [8.429, 8.93, 8.161], [8.48, 2.162, 8.735], [3.668, 6.804, 7.431], [7.981, 7.33, 10.481], [2.36, 9.421, 11.192], [3.902, 2.029, 0.32], [6.433, 3.393, 4.409], [10.122, 6.898, 8.57], [9.578, 7.197, 2.562], [4.883, 1.464, 4.325], [4.699, 8.287, 0.372], [3.91, 1.456, 6.772], [10.171, 10.746, 2.482], [2.252, 0.836, 10.134], [11.058, 1.929, 7.487], [3.519, 4.607, 0.263], [1.325, 4.233, 3.447], [9.074, 2.206, 5.818], [5.904, 5.83, 0.098], [3.872, 3.181, 2.625], [0.335, 10.432, 10.034], [3.146, 11.016, 4.943], [0.885, 6.94, 3.327], [7.004, 5.972, 3.288], [8.296, 11.003, 6.306], [10.005, 8.807, 10.948]], "Si": [[0.415, 6.831, 8.603], [3.584, 1.207, 5.203], [7.757, 0.492, 2.295], [6.338, 5.441, 1.837], [3.254, 3.279, 1.154], [4.457, 2.347, 7.978], [3.803, 0.899, 10.571], [2.74, 10.465, 3.433], [11.079, 10.552, 3.873], [0.757, 0.5, 10.608], [3.882, 9.287, 10.771], [8.969, 0.683, 5.246], [1.687, 7.86, 2.246], [4.333, 7.292, 8.841], [0.492, 3.659, 2.201], [10.34, 3.026, 6.518], [1.59, 3.671, 4.929], [8.303, 10.539, 7.861]]}}, "structure_relaxed_by_dft": {"cubic_cell_side_angstrom": 11.329, "positions_angstrom": {"Ge": [[6.78, 1.419, 9.126], [6.818, 6.094, 9.983], [4.051, 6.475, 0.611], [7.473, 4.744, 4.493], [10.008, 1.38, 8.741], [10.512, 0.958, 1.714], [9.28, 5.401, 2.26], [10.673, 7.366, 3.998], [0.638, 8.962, 10.96], [5.488, 2.588, 3.089], [9.151, 8.133, 9.519], [2.185, 5.944, 6.997]], "Mg": [[9.183, 9.039, 1.502], [2.826, 4.669, 9.762], [7.286, 3.485, 0.058], [5.395, 10.718, 1.544], [9.219, 6.011, 6.8], [7.692, 3.799, 7.681]], "O": [[8.83, 1.306, 1.302], [6.253, 1.182, 2.136], [6.702, 1.775, 10.775], [3.703, 10.97, 2.316], [10.104, 6.492, 5.284], [2.398, 4.823, 5.731], [7.447, 4.552, 9.557], [4.845, 6.107, 2.162], [9.615, 11.032, 8.533], [1.6, 3.16, 1.08], [0.109, 3.533, 5.507], [7.48, 10.296, 1.747], [10.708, 9.061, 4.403], [4.62, 1.238, 9.179], [6.102, 2.546, 7.83], [1.161, 10.94, 3.396], [1.307, 5.362, 8.563], [4.505, 10.797, 10.993], [9.055, 4.4, 3.693], [9.669, 4.219, 7.366], [7.527, 5.188, 6.175], [0.939, 7.228, 7.075], [8.006, 5.245, 1.066], [3.632, 6.449, 10.035], [3.634, 3.629, 8.398], [0.456, 8.612, 1.382], [10.996, 2.312, 2.669], [8.116, 0.672, 3.838], [6.939, 11.082, 8.575], [4.122, 8.841, 9.157], [10.455, 0.249, 4.947], [0.844, 7.582, 9.878], [6.216, 3.753, 1.761], [10.984, 1.627, 10.155], [5.892, 6.847, 8.702], [0.585, 0.448, 0.833], [10.768, 4.727, 1.553], [2.564, 8.804, 3.189], [2.341, 2.248, 4.89], [2.416, 6.888, 1.191], [8.394, 8.891, 8.11], [8.443, 2.153, 8.716], [3.657, 6.76, 7.405], [7.944, 7.341, 10.462], [2.361, 9.403, 11.148], [3.912, 2.026, 0.33], [6.411, 3.374, 4.401], [10.074, 6.869, 8.551], [9.541, 7.192, 2.544], [4.868, 1.443, 4.311], [4.695, 8.268, 0.385], [3.886, 1.454, 6.75], [10.128, 10.695, 2.485], [2.261, 0.858, 10.093], [11.03, 1.93, 7.46], [3.512, 4.601, 0.273], [1.329, 4.222, 3.409], [9.024, 2.228, 5.811], [5.877, 5.821, 0.113], [3.85, 3.179, 2.634], [0.362, 10.397, 9.949], [3.131, 10.966, 4.928], [0.868, 6.899, 3.328], [7.009, 5.951, 3.277], [8.239, 10.984, 6.271], [9.973, 8.815, 10.915]], "Si": [[0.407, 6.797, 8.575], [3.564, 1.194, 5.184], [7.728, 0.497, 2.269], [6.317, 5.42, 1.836], [3.246, 3.268, 1.156], [4.442, 2.352, 7.943], [3.81, 0.901, 10.541], [2.729, 10.422, 3.418], [11.039, 10.525, 3.878], [0.769, 0.495, 10.557], [3.881, 9.259, 10.73], [8.921, 0.709, 5.224], [1.67, 7.825, 2.249], [4.326, 7.263, 8.803], [0.491, 3.642, 2.171], [10.308, 3.038, 6.5], [1.583, 3.657, 4.892], [8.258, 10.504, 7.823]]}}, "run_times": ["melt and quench on the learned potential PET-MAD-S 1.6 (with VASP's single points, to correct its pressure), 6 runs (99 to 102 atoms): 3,163 to 7,877 s each on 4 vCPUs (AMD EPYC, Intel Xeon).", "r²SCAN+rVV10 relaxation in VASP, 6 runs (99 to 102 atoms): 500 to 1,490 s each on 16 vCPUs (AMD EPYC, Intel Xeon).", "r²SCAN response to a field in VASP, 4 runs (99 to 102 atoms): 1,057 to 1,575 s each on 16 vCPUs (AMD EPYC, Intel Xeon).", "r²SCAN response to a field in VASP (again, by damped steps, as the Born charges had missed their sum rule), 3 runs (102 atoms): 1,333 to 1,842 s each on 16 vCPUs (AMD EPYC).", "r²SCAN+rVV10 force constants in VASP, 4 runs (99 to 102 atoms): 753 to 1,124 s each on 16 vCPUs (AMD EPYC, Intel Xeon).", "r²SCAN+rVV10 elastic constants in VASP, 6 runs (99 to 102 atoms): 1,227 to 3,264 s each on 16 vCPUs (AMD EPYC, Intel Xeon).", "HSE06 levels in VASP, 4 runs (99 to 102 atoms): 122 to 194 s each on 16 vCPUs (AMD EPYC, Intel Xeon).", "r²SCAN optical spectrum in VASP, 4 runs (99 to 102 atoms): 383 to 759 s each on 16 vCPUs (AMD EPYC)."]}